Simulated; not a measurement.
{"material": "KNbO₃/BaTiO₃ on KNbO₃(001)", "family": "junctions of perovskite oxides", "design": {"substrate": "KNbO3", "face": "001", "first": "KNbO3", "second": "BaTiO3"}, "junction": "KNbO₃/BaTiO₃ on KNbO₃(001)", "structure": "perovskite", "substrate": "KNbO₃", "face": "(001)", "method": {"program": "dft", "version": "0.2.0 for most permittivities and relaxations of superlattices", "settings": "PAW at 520 eV. Each layer is relaxed in r²SCAN as a strained bulk crystal. Its band edges are those of a dielectric-dependent hybrid, which is PBE0 with its share of exact exchange set once to the inverse of the layer's electronic permittivity in r²SCAN. r²SCAN adds the shifts from a finer k-mesh and from spin–orbit coupling. The potentials at the atoms of an r²SCAN superlattice line up the two layers, whose middles are held while the interfaces relax, and the barriers are the mean of its two interfaces'."}, "check_against_measurements": {"summary": "The barrier for holes was compared with five measured junctions (Schafranek et al., 2011; Treske et al., 2015; Baniecki et al., 2017; Kim et al., 2019; Hoffmann et al., 2026), which are too few for a verdict. Two of the five are photoemission values that their authors think 0.3 and 0.4 eV too small, and two more junctions were left out since laboratories disagree. Its mean error was 0.58 eV in a value, more than the measured values' mean size of 0.34 eV, and 0.43 eV in a change between two junctions, which beats predicting no change (0.73 eV) only through one of the five. Two barriers calculated as 1.1 eV were measured as 0.16 and 0.30 eV, and one calculated as −0.54 eV as 0.15 eV. HSE06, which hadn't been chosen beforehand, did better on the same five, with 0.37 eV in a value and 0.16 eV in a change. The barrier for electrons did worse than predicting no change, with a mean error of 1.2 eV on six junctions, whose values were derived from valence offsets and gaps, or from tunnelling fits that their authors call underestimates (Kim et al., 2017 and 2019; Cho et al., 2021). Alloys and the gaps are unchecked.", "properties": {"barrier for holes": {"bar": "missed, with too few cases, an error in a change of 0.43 eV, against a bar of 0.35 and 0.73 for predicting no change, and an error in a value of 0.58 eV, against a bar of 0.17", "least_change_taken_as_resolved": "0.75 eV"}}, "failed": {"barrier for electrons": "an error in a change of 0.83 eV, against a bar of 0.13 and 0.27 for predicting no change"}}, "warnings": "An alloy is one small ordered cell, the interfaces are undoped, and the atoms don't vibrate. Whether a layer could be grown, or would relax its strain, separate or take another structure, is untested. Each bulk layer keeps a centre of inversion, so a ferroelectric is calculated unpolarised. The superlattice's free planes can polarise. In five junctions with a titanate, barring their moves in the plane changed the r²SCAN line-up by up to 0.05 eV. Relaxed in the DFT code's r²SCAN, eleven alloys' lattice constants lay from 0.1% below to 0.8% above the interpolated ones, so an alloy's strains can be out by that much. Two B cations in equal amounts are in rock-salt order, whose gap may be far from a random alloy's. The layers share an AO plane at one interface and a BO₂ plane at the other, and the barriers are the mean of the two. Those planes leave no charge even where the cations' valences differ, so any electron gas is left out.", "definitions": "The barrier for electrons is the second layer's conduction edge less the first's, and that for holes is the first's valence edge less the second's. Of the four methods, the last is the result, and the only one that the check against measurements speaks of. The substrate only sets the lattice in the plane. Strain is positive under tension, against a lattice that in an alloy is interpolated linearly between calculated ones.", "barriers_from_the_first_layer_into_the_second_eV": {"r²SCAN": {"electrons": 0.329, "holes": -0.107}, "HSE06": {"electrons": 0.487, "holes": -0.097}, "dielectric-dependent hybrid": {"electrons": 0.409, "holes": -0.143}, "that hybrid with spin–orbit coupling": {"electrons": 0.438, "holes": -0.143}}, "calculated_alignment": "staggered (type II)", "layers": [{"material": "KNbO₃", "is_an_ordered_model_of_an_alloy": false, "strains_along_the_cell_vectors_in_the_plane_percent": [0.0, 0.0], "principal_strains_in_the_plane_percent": [0.0, 0.0], "strain_along_the_growth_percent": 0.0, "mean_bonds_A": {"Nb–O": 1.998}, "mean_B_O_B_angles_degrees": {"in the plane": 180.0, "across the plane": 180.0}, "electronic_permittivity_r2scan": 5.73, "share_of_exact_exchange": 0.174, "orbitals_of_the_edges_r2scan": {"valence": {"O 2p": 1.0}, "conduction": {"Nb 4d": 1.0}}, "gap_eV": {"r²SCAN": 1.947, "HSE06": 2.828, "dielectric-dependent hybrid": 2.934, "that hybrid with spin–orbit coupling": 2.889}, "structure_before_relaxing_A": {"symbols": ["O", "O", "O", "O", "O", "O", "O", "O", "O", "O", "O", "O", "Nb", "Nb", "Nb", "Nb", "K", "K", "K", "K"], "cell": [[5.652, 0.0, 0.0], [0.0, 5.652, 0.0], [0.0, 0.0, 7.992]], "positions": [[1.2717, 1.5543, -0.199828], [4.0977, 1.2717, 0.199828], [1.5543, 4.3803, -0.199828], [4.3803, 4.0977, 0.199828], [0.28256, 0.0, 1.998], [2.54344, 2.826, 1.998], [1.2717, 1.5543, 4.195828], [4.0977, 1.2717, 3.796172], [1.5543, 4.3803, 4.195828], [4.3803, 4.0977, 3.796172], [-0.28256, 0.0, 5.994], [3.10856, 2.826, 5.994], [0.0, 0.0, 0.0], [2.826, 2.826, 0.0], [0.0, 0.0, 3.996], [2.826, 2.826, 3.996], [2.826, 0.0, 1.998], [0.0, 2.826, 1.998], [2.826, 0.0, 5.994], [0.0, 2.826, 5.994]]}, "structure_after_relaxing_A": {"symbols": ["O", "O", "O", "O", "O", "O", "O", "O", "O", "O", "O", "O", "Nb", "Nb", "Nb", "Nb", "K", "K", "K", "K"], "cell": [[5.652, 0.0, 0.0], [0.0, 5.652, 0.0], [0.0, 0.0, 7.992261]], "positions": [[1.413109, 1.412932, 7.992041], [4.239109, 1.413068, 0.00022], [1.412891, 4.238932, 7.992041], [4.238891, 4.239068, 0.00022], [-0.000508, -0.000347, 1.998065], [2.826508, 2.825653, 1.998065], [1.413109, 1.412932, 3.99635], [4.239109, 1.413068, 3.99591], [1.412891, 4.238932, 3.99635], [4.238891, 4.239068, 3.99591], [5.652508, 0.000347, 5.994196], [2.825492, 2.826347, 5.994196], [0.0, -0.0, 0.0], [2.826, 2.826, 0.0], [0.0, -0.0, 3.99613], [2.826, 2.826, 3.99613], [2.825328, -0.000307, 1.998065], [0.000672, 2.825693, 1.998065], [2.826672, 0.000307, 5.994196], [-0.000672, 2.826307, 5.994196]]}}, {"material": "BaTiO₃", "is_an_ordered_model_of_an_alloy": false, "strains_along_the_cell_vectors_in_the_plane_percent": [0.05, 0.05], "principal_strains_in_the_plane_percent": [0.05, 0.05], "strain_along_the_growth_percent": -0.04, "mean_bonds_A": {"Ti–O": 1.998}, "mean_B_O_B_angles_degrees": {"in the plane": 180.0, "across the plane": 180.0}, "electronic_permittivity_r2scan": 6.04, "share_of_exact_exchange": 0.165, "orbitals_of_the_edges_r2scan": {"valence": {"O 2p": 1.0}, "conduction": {"Ti 3d": 1.0}}, "gap_eV": {"r²SCAN": 2.169, "HSE06": 3.218, "dielectric-dependent hybrid": 3.2, "that hybrid with spin–orbit coupling": 3.184}, "structure_before_relaxing_A": {"symbols": ["O", "O", "O", "O", "O", "O", "O", "O", "O", "O", "O", "O", "Ti", "Ti", "Ti", "Ti", "Ba", "Ba", "Ba", "Ba"], "cell": [[5.652, 0.0, 0.0], [0.0, 5.652, 0.0], [0.0, 0.0, 7.985456]], "positions": [[1.2717, 1.5543, -0.199659], [4.0977, 1.2717, 0.199659], [1.5543, 4.3803, -0.199659], [4.3803, 4.0977, 0.199659], [0.282568, 0.0, 1.996364], [2.543432, 2.826, 1.996364], [1.2717, 1.5543, 4.192387], [4.0977, 1.2717, 3.793069], [1.5543, 4.3803, 4.192387], [4.3803, 4.0977, 3.793069], [-0.282568, 0.0, 5.989092], [3.108568, 2.826, 5.989092], [0.0, 0.0, 0.0], [2.826, 2.826, 0.0], [0.0, 0.0, 3.992728], [2.826, 2.826, 3.992728], [2.826, 0.0, 1.996364], [0.0, 2.826, 1.996364], [2.826, 0.0, 5.989092], [0.0, 2.826, 5.989092]]}, "structure_after_relaxing_A": {"symbols": ["O", "O", "O", "O", "O", "O", "O", "O", "O", "O", "O", "O", "Ti", "Ti", "Ti", "Ti", "Ba", "Ba", "Ba", "Ba"], "cell": [[5.652, 0.0, 0.0], [0.0, 5.652, 0.0], [0.0, 0.0, 7.984561]], "positions": [[1.413077, 1.412992, 7.984521], [4.239077, 1.413008, 4e-05], [1.412923, 4.238992, 7.984521], [4.238923, 4.239008, 4e-05], [7.1e-05, -8e-06, 1.99614], [2.825929, 2.825992, 1.99614], [1.413077, 1.412992, 3.992321], [4.239077, 1.413008, 3.992241], [1.412923, 4.238992, 3.992321], [4.238923, 4.239008, 3.992241], [5.651929, 8e-06, 5.988421], [2.826071, 2.826008, 5.988421], [0.0, 0.0, 0.0], [2.826, 2.826, 0.0], [0.0, 0.0, 3.992281], [2.826, 2.826, 3.992281], [2.826014, -9e-06, 1.99614], [-1.4e-05, 2.825991, 1.99614], [2.825986, 9e-06, 5.988421], [1.4e-05, 2.826009, 5.988421]]}}], "superlattice": {"thicknesses_A": {"BaTiO₃": 22.0, "KNbO₃": 26.0}, "atoms_held": [1, 3, 6, 8, 11, 14, 17, 20, 23, 26, 29, 31, 34, 36, 39, 42, 45, 48, 51, 53, 56, 59, 63, 66, 70, 73, 76, 79, 82, 85, 89, 92, 95, 98, 102, 105, 108, 111, 115, 118], "structure_before_relaxing_A": {"symbols": ["O", "O", "O", "O", "O", "O", "O", "O", "O", "O", "O", "O", "O", "O", "O", "O", "O", "O", "O", "O", "O", "O", "O", "O", "O", "O", "O", "O", "O", "O", "O", "O", "O", "Ti", "Ti", "Ti", "Ti", "Ti", "Ti", "Ti", "Ti", "Ti", "Ti", "Ti", "Ba", "Ba", "Ba", "Ba", "Ba", "Ba", "Ba", "Ba", "Ba", "Ba", "Ba", "O", "O", "O", "O", "O", "O", "O", "O", "O", "O", "O", "O", "O", "O", "O", "O", "O", "O", "O", "O", "O", "O", "O", "O", "O", "O", "O", "O", "O", "O", "O", "O", "O", "O", "O", "O", "O", "O", "O", "Nb", "Nb", "Nb", "Nb", "Nb", "Nb", "Nb", "Nb", "Nb", "Nb", "Nb", "Nb", "Nb", "K", "K", "K", "K", "K", "K", "K", "K", "K", "K", "K", "K", "K"], "cell": [[5.652, 0.0, 0.0], [0.0, 5.652, 0.0], [0.0, 0.0, 47.932391]], "positions": [[1.413077, 1.412992, 47.932351], [1.413077, 1.412992, 7.984521], [1.413077, 1.412992, 15.969082], [4.239077, 1.413008, 7.984601], [4.239077, 1.413008, 15.969162], [1.412923, 4.238992, 47.932351], [1.412923, 4.238992, 7.984521], [1.412923, 4.238992, 15.969082], [4.238923, 4.239008, 7.984601], [4.238923, 4.239008, 15.969162], [7.1e-05, 5.651992, 1.99614], [7.1e-05, 5.651992, 9.980701], [7.1e-05, 5.651992, 17.965262], [2.825929, 2.825992, 1.99614], [2.825929, 2.825992, 9.980701], [2.825929, 2.825992, 17.965262], [1.413077, 1.412992, 3.992321], [1.413077, 1.412992, 11.976882], [1.413077, 1.412992, 19.961443], [4.239077, 1.413008, 3.992241], [4.239077, 1.413008, 11.976802], [4.239077, 1.413008, 19.961363], [1.412923, 4.238992, 3.992321], [1.412923, 4.238992, 11.976882], [1.412923, 4.238992, 19.961443], [4.238923, 4.239008, 3.992241], [4.238923, 4.239008, 11.976802], [4.238923, 4.239008, 19.961363], [5.651929, 8e-06, 5.988421], [5.651929, 8e-06, 13.972982], [2.826071, 2.826008, 5.988421], [2.826071, 2.826008, 13.972982], [2.826071, 2.826008, 21.957543], [-0.0, -0.0, -0.0], [-0.0, -0.0, 7.984561], [-0.0, -0.0, 15.969122], [2.826, 2.826, 7.984561], [2.826, 2.826, 15.969122], [-0.0, -0.0, 3.992281], [-0.0, -0.0, 11.976842], [-0.0, -0.0, 19.961403], [2.826, 2.826, 3.992281], [2.826, 2.826, 11.976842], [2.826, 2.826, 19.961403], [2.826014, 5.651991, 1.99614], [2.826014, 5.651991, 9.980701], [2.826014, 5.651991, 17.965262], [5.651986, 2.825991, 1.99614], [5.651986, 2.825991, 9.980701], [5.651986, 2.825991, 17.965262], [2.825986, 9e-06, 5.988421], [2.825986, 9e-06, 13.972982], [1.4e-05, 2.826009, 5.988421], [1.4e-05, 2.826009, 13.972982], [1.4e-05, 2.826009, 21.957543], [1.413109, 1.412932, 23.955388], [1.413109, 1.412932, 31.947649], [1.413109, 1.412932, 39.93991], [4.239109, 1.413068, 23.955828], [4.239109, 1.413068, 31.948089], [4.239109, 1.413068, 39.94035], [4.239109, 1.413068, 0.00022], [1.412891, 4.238932, 23.955388], [1.412891, 4.238932, 31.947649], [1.412891, 4.238932, 39.93991], [4.238891, 4.239068, 23.955828], [4.238891, 4.239068, 31.948089], [4.238891, 4.239068, 39.94035], [4.238891, 4.239068, 0.00022], [5.651492, 5.651653, 25.953673], [5.651492, 5.651653, 33.945934], [5.651492, 5.651653, 41.938195], [2.826508, 2.825653, 25.953673], [2.826508, 2.825653, 33.945934], [2.826508, 2.825653, 41.938195], [1.413109, 1.412932, 27.951958], [1.413109, 1.412932, 35.944219], [1.413109, 1.412932, 43.93648], [4.239109, 1.413068, 27.951518], [4.239109, 1.413068, 35.943779], [4.239109, 1.413068, 43.93604], [1.412891, 4.238932, 27.951958], [1.412891, 4.238932, 35.944219], [1.412891, 4.238932, 43.93648], [4.238891, 4.239068, 27.951518], [4.238891, 4.239068, 35.943779], [4.238891, 4.239068, 43.93604], [0.000508, 0.000347, 21.957543], [0.000508, 0.000347, 29.949804], [0.000508, 0.000347, 37.942065], [0.000508, 0.000347, 45.934326], [2.825492, 2.826347, 29.949804], [2.825492, 2.826347, 37.942065], [2.825492, 2.826347, 45.934326], [-0.0, -0.0, 23.955608], [-0.0, -0.0, 31.947869], [-0.0, -0.0, 39.94013], [2.826, 2.826, 23.955608], [2.826, 2.826, 31.947869], [2.826, 2.826, 39.94013], [2.826, 2.826, 0.0], [-0.0, -0.0, 27.951738], [-0.0, -0.0, 35.943999], [-0.0, -0.0, 43.93626], [2.826, 2.826, 27.951738], [2.826, 2.826, 35.943999], [2.826, 2.826, 43.93626], [2.825328, 5.651693, 25.953673], [2.825328, 5.651693, 33.945934], [2.825328, 5.651693, 41.938195], [0.000672, 2.825693, 25.953673], [0.000672, 2.825693, 33.945934], [0.000672, 2.825693, 41.938195], [2.826672, 0.000307, 21.957543], [2.826672, 0.000307, 29.949804], [2.826672, 0.000307, 37.942065], [2.826672, 0.000307, 45.934326], [5.651328, 2.826307, 29.949804], [5.651328, 2.826307, 37.942065], [5.651328, 2.826307, 45.934326]]}, "structure_after_relaxing_A": {"symbols": ["O", "O", "O", "O", "O", "O", "O", "O", "O", "O", "O", "O", "O", "O", "O", "O", "O", "O", "O", "O", "O", "O", "O", "O", "O", "O", "O", "O", "O", "O", "O", "O", "O", "Ti", "Ti", "Ti", "Ti", "Ti", "Ti", "Ti", "Ti", "Ti", "Ti", "Ti", "Ba", "Ba", "Ba", "Ba", "Ba", "Ba", "Ba", "Ba", "Ba", "Ba", "Ba", "O", "O", "O", "O", "O", "O", "O", "O", "O", "O", "O", "O", "O", "O", "O", "O", "O", "O", "O", "O", "O", "O", "O", "O", "O", "O", "O", "O", "O", "O", "O", "O", "O", "O", "O", "O", "O", "O", "O", "Nb", "Nb", "Nb", "Nb", "Nb", "Nb", "Nb", "Nb", "Nb", "Nb", "Nb", "Nb", "Nb", "K", "K", "K", "K", "K", "K", "K", "K", "K", "K", "K", "K", "K"], "cell": [[5.652, 0.0, 0.0], [0.0, 5.652, 0.0], [0.0, 0.0, 47.932391]], "positions": [[1.45166, 1.419505, 47.951387], [1.413077, 1.412992, 7.984521], [1.356129, 1.393458, 15.970344], [4.239077, 1.413008, 7.984601], [4.180607, 1.431871, 15.970967], [1.451506, 4.232479, 47.951387], [1.412923, 4.238992, 7.984521], [1.355975, 4.258526, 15.970344], [4.238923, 4.239008, 7.984601], [4.180453, 4.220145, 15.970967], [-0.006111, 5.651992, 2.009349], [7.1e-05, 5.651992, 9.980701], [0.000443, 5.651992, 17.969095], [2.827222, 2.825992, 2.002211], [2.825929, 2.825992, 9.980701], [2.82766, 2.825992, 17.970057], [1.358107, 1.393804, 3.999125], [1.413077, 1.412992, 11.976882], [1.465842, 1.448403, 19.959084], [4.181146, 1.435327, 4.001396], [4.239077, 1.413008, 11.976802], [4.311998, 1.399184, 19.954628], [1.357953, 4.25818, 3.999125], [1.412923, 4.238992, 11.976882], [1.465688, 4.203581, 19.959084], [4.180992, 4.216689, 4.001396], [4.238923, 4.239008, 11.976802], [4.311844, 4.252832, 19.954628], [5.637396, 8e-06, 6.004975], [5.651929, 8e-06, 13.972982], [2.809993, 2.826008, 5.99549], [2.826071, 2.826008, 13.972982], [2.83359, 2.826008, 21.999424], [-0.122259, 0.0, -0.04757], [0.0, 0.0, 7.984561], [0.100126, 0.0, 15.96872], [2.826, 2.826, 7.984561], [2.926239, 2.826, 15.966332], [0.104315, 0.0, 3.977397], [0.0, 0.0, 11.976842], [-0.121501, 0.0, 19.94582], [2.930418, 2.826, 4.01336], [2.826, 2.826, 11.976842], [2.709436, 2.826, 19.939745], [2.82667, 5.651991, 2.008403], [2.826014, 5.651991, 9.980701], [2.816886, 5.651991, 17.993357], [5.65348, 2.825991, 2.00708], [5.651986, 2.825991, 9.980701], [5.648299, 2.825991, 17.960838], [2.84283, 9e-06, 6.003579], [2.825986, 9e-06, 13.972982], [0.018161, 2.826009, 6.003559], [1.4e-05, 2.826009, 13.972982], [0.004918, 2.826009, 21.888271], [1.370351, 1.43011, 23.966165], [1.413109, 1.412932, 31.947649], [1.377375, 1.418172, 39.940912], [4.218258, 1.417631, 23.96496], [4.239109, 1.413068, 31.948089], [4.195708, 1.415386, 39.940188], [4.287601, 1.394232, 0.025702], [1.370133, 4.221754, 23.966165], [1.412891, 4.238932, 31.947649], [1.377157, 4.233692, 39.940912], [4.21804, 4.234505, 23.96496], [4.238891, 4.239068, 31.948089], [4.19549, 4.23675, 39.940188], [4.287383, 4.257904, 0.025702], [5.659236, 5.651653, 25.965939], [5.651492, 5.651653, 33.945934], [5.65184, 5.651653, 41.929502], [2.830522, 2.825653, 25.968299], [2.826508, 2.825653, 33.945934], [2.823791, 2.825653, 41.942227], [1.447534, 1.413158, 27.961775], [1.413109, 1.412932, 35.944219], [1.447884, 1.415386, 43.938299], [4.27338, 1.411816, 27.961354], [4.239109, 1.413068, 35.943779], [4.27104, 1.413282, 43.934194], [1.447316, 4.238706, 27.961775], [1.412891, 4.238932, 35.944219], [1.447666, 4.236478, 43.938299], [4.273162, 4.24032, 27.961354], [4.238891, 4.239068, 35.943779], [4.270822, 4.238854, 43.934194], [0.007607, 0.000347, 21.996773], [0.01352, 0.000347, 29.956258], [0.000508, 0.000347, 37.942065], [0.013959, 0.000347, 45.933827], [2.839815, 2.826347, 29.957374], [2.825492, 2.826347, 37.942065], [2.860231, 2.826347, 45.929911], [0.082911, 0.0, 23.960822], [0.0, 0.0, 31.947869], [0.11553, 0.0, 39.966424], [2.906142, 2.826, 23.957109], [2.826, 2.826, 31.947869], [2.936845, 2.826, 39.909657], [2.737102, 2.826, -0.079227], [-0.122153, 0.0, 27.960141], [0.0, 0.0, 35.943999], [-0.12221, 0.0, 43.986073], [2.703229, 2.826, 27.957506], [2.826, 2.826, 35.943999], [2.706312, 2.826, 43.881112], [2.816001, 5.651693, 25.966863], [2.825328, 5.651693, 33.945934], [2.8297, 5.651693, 41.935756], [-0.013889, 2.825693, 25.98307], [0.000672, 2.825693, 33.945934], [-0.00872, 2.825693, 41.934869], [2.829439, 0.000307, 21.899188], [2.798569, 0.000307, 29.965905], [2.826672, 0.000307, 37.942065], [2.769751, 0.000307, 45.937069], [5.624341, 2.826307, 29.966179], [5.651328, 2.826307, 37.942065], [5.606843, 2.826307, 45.938279]]}}, "run_times": ["r²SCAN relaxation of a strained layer in the DFT code, 4 runs (20 atoms): 16 to 40 s each on 16 vCPUs (AMD EPYC, Intel Xeon).", "r²SCAN bands and permittivity of a strained layer in the DFT code (20 atoms): 78 s on 16 vCPUs (Intel Xeon).", "r²SCAN, HSE06, dielectric-dependent hybrid and spin–orbit levels of a strained layer in the DFT code, 2 runs (20 atoms): 92 to 150 s each on 16 vCPUs (AMD EPYC).", "r²SCAN bands and permittivity of a strained layer in the DFT code (20 atoms): 284 s on 16 vCPUs (AMD EPYC).", "r²SCAN relaxation of the superlattice (120 atoms): 437 s on 16 vCPUs (Intel Xeon)."]}